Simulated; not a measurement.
{"formula": "Cu2MnSiS4", "space_group": "Pmn2_1", "property": "shifts of the vibrations at Γ with pressure", "method": {"name": "harmonic modes at Γ, from force constants by displacements in r²SCAN, in cells with 2% less and more volume, with the shape and atoms relaxed, in the same magnetic order", "program": "The DFT code, with our own scripts for the modes and their slopes", "known_error": "We haven't tested a magnet's slopes against measurement, but in 14 insulators without moments, half of 62 measured slopes, all under 10 cm⁻¹ per GPa, were met within 0.4."}, "notes": ["A Grüneisen parameter is −d ln ν/d ln V, and a slope is that times the frequency over the bulk modulus, both at zero pressure and 0 K.", "In our tests, two codes' Grüneisen parameters differed by up to 0.15 for lines above 170 cm⁻¹, and mostly by up to 0.4 for those from 90 to 150, and none under 90 was compared. For a line near 90 cm⁻¹ that pressure softens fast, they were −5.9 and −4.4.", "Polar modes are taken at their transverse frequencies.", "The magnetic order lowers the symmetry, and so splits some lines. Their means are given.", "The remaining notes are on the crystal's structure and ground state.", "r²SCAN can choose the wrong magnetic order, or give one to a crystal that really has none."], "caution": "The crystal's structure or ground state is in some doubt; see the notes after the results.", "values": {"highest_mode_slope_cm-1_per_GPa": 6.5, "highest_mode_gruneisen_parameter": 1.03, "least_gruneisen_parameter_of_modes_from_50_cm-1": -1.8, "modes": [{"frequency_cm-1": 61, "symmetry": "A2", "allowed_in": "Raman", "gruneisen_parameter": -1.0, "slope_cm-1_per_GPa": -0.7, "kinetic_energy_and_motion": "Cu 78%, S 22%"}, {"frequency_cm-1": 69, "symmetry": "A2", "allowed_in": "Raman", "gruneisen_parameter": -1.8, "slope_cm-1_per_GPa": -1.5, "kinetic_energy_and_motion": "Mn 50%, S 32%"}, {"frequency_cm-1": 74, "symmetry": "A1", "allowed_in": "Raman and infrared", "gruneisen_parameter": -0.4, "slope_cm-1_per_GPa": -0.3, "kinetic_energy_and_motion": "Cu 61%, S 21%, Mn 15%"}, {"frequency_cm-1": 77, "symmetry": "B1", "allowed_in": "Raman and infrared", "gruneisen_parameter": -0.8, "slope_cm-1_per_GPa": -0.8, "kinetic_energy_and_motion": "Cu 48%, Mn 31%, S 20%"}, {"frequency_cm-1": 85, "symmetry": "A2", "allowed_in": "Raman", "gruneisen_parameter": 0.9, "slope_cm-1_per_GPa": 0.9, "kinetic_energy_and_motion": "Cu 87%"}, {"frequency_cm-1": 86, "symmetry": "B1", "allowed_in": "Raman and infrared", "gruneisen_parameter": 0.8, "slope_cm-1_per_GPa": 0.9, "kinetic_energy_and_motion": "Cu 80%"}, {"frequency_cm-1": 89, "symmetry": "B2", "allowed_in": "Raman and infrared", "gruneisen_parameter": 0.2, "slope_cm-1_per_GPa": 0.2, "kinetic_energy_and_motion": "Cu 46%, Mn 35%, S 18%"}, {"frequency_cm-1": 91, "symmetry": "A1", "allowed_in": "Raman and infrared", "gruneisen_parameter": -0.1, "slope_cm-1_per_GPa": -0.2, "kinetic_energy_and_motion": "Mn 44%, Cu 32%, S 22%"}, {"frequency_cm-1": 101, "symmetry": "B2", "allowed_in": "Raman and infrared", "gruneisen_parameter": 0.2, "slope_cm-1_per_GPa": 0.3, "kinetic_energy_and_motion": "Cu 48%, S 24%, Mn 18%"}, {"frequency_cm-1": 106, "symmetry": "A2", "allowed_in": "Raman", "gruneisen_parameter": 1.4, "slope_cm-1_per_GPa": 1.8, "kinetic_energy_and_motion": "Cu 79%"}, {"frequency_cm-1": 115, "symmetry": "B2", "allowed_in": "Raman and infrared", "gruneisen_parameter": 0.9, "slope_cm-1_per_GPa": 1.4, "kinetic_energy_and_motion": "Mn 43%, Cu 40%, S 15%"}, {"frequency_cm-1": 117, "symmetry": "B1", "allowed_in": "Raman and infrared", "gruneisen_parameter": 1.6, "slope_cm-1_per_GPa": 2.3, "kinetic_energy_and_motion": "Cu 85%"}, {"frequency_cm-1": 118, "symmetry": "A1", "allowed_in": "Raman and infrared", "gruneisen_parameter": 1.4, "slope_cm-1_per_GPa": 2.1, "kinetic_energy_and_motion": "Cu 67%, Mn 20%"}, {"frequency_cm-1": 124, "symmetry": "A1", "allowed_in": "Raman and infrared", "gruneisen_parameter": 0.9, "slope_cm-1_per_GPa": 1.4, "kinetic_energy_and_motion": "Mn 43%, Cu 35%"}, {"frequency_cm-1": 138, "symmetry": "B2", "allowed_in": "Raman and infrared", "gruneisen_parameter": 2.1, "slope_cm-1_per_GPa": 3.6, "kinetic_energy_and_motion": "Cu 72%, Mn 22%"}, {"frequency_cm-1": 181, "symmetry": "B2", "allowed_in": "Raman and infrared", "gruneisen_parameter": 1.69, "slope_cm-1_per_GPa": 3.8, "kinetic_energy_and_motion": "S 37%, Cu 27%, Si 21%"}, {"frequency_cm-1": 189, "symmetry": "A1", "allowed_in": "Raman and infrared", "gruneisen_parameter": 2.03, "slope_cm-1_per_GPa": 4.7, "kinetic_energy_and_motion": "S 48%, Cu 27%, Si 23%; stretches Cu–S"}, {"frequency_cm-1": 200, "symmetry": "B1", "allowed_in": "Raman and infrared", "gruneisen_parameter": 1.86, "slope_cm-1_per_GPa": 4.6, "kinetic_energy_and_motion": "S 41%, Cu 23%, Mn 21%; stretches Cu–S"}, {"frequency_cm-1": 206, "symmetry": "A1", "allowed_in": "Raman and infrared", "gruneisen_parameter": 1.9, "slope_cm-1_per_GPa": 4.8, "kinetic_energy_and_motion": "S 37%, Cu 28%, Si 18%; stretches Cu–S"}, {"frequency_cm-1": 207, "symmetry": "A2", "allowed_in": "Raman", "gruneisen_parameter": 1.08, "slope_cm-1_per_GPa": 2.8, "kinetic_energy_and_motion": "S 53%, Si 26%, Mn 19%"}, {"frequency_cm-1": 221, "symmetry": "B2", "allowed_in": "Raman and infrared", "gruneisen_parameter": 1.57, "slope_cm-1_per_GPa": 4.3, "kinetic_energy_and_motion": "S 47%, Si 24%, Cu 20%; stretches Cu–S"}, {"frequency_cm-1": 243, "symmetry": "A2", "allowed_in": "Raman", "gruneisen_parameter": 2.58, "slope_cm-1_per_GPa": 7.7, "kinetic_energy_and_motion": "S 78%, Cu 22%; stretches Cu–S"}, {"frequency_cm-1": 262, "symmetry": "B2", "allowed_in": "Raman and infrared", "gruneisen_parameter": 1.65, "slope_cm-1_per_GPa": 5.3, "kinetic_energy_and_motion": "S 90%; stretches Cu–S"}, {"frequency_cm-1": 264, "symmetry": "A1", "allowed_in": "Raman and infrared", "gruneisen_parameter": 1.6, "slope_cm-1_per_GPa": 5.2, "kinetic_energy_and_motion": "S 87%; stretches Cu–S"}, {"frequency_cm-1": 273, "symmetry": "B1", "allowed_in": "Raman and infrared", "gruneisen_parameter": 1.94, "slope_cm-1_per_GPa": 6.5, "kinetic_energy_and_motion": "S 89%; stretches Cu–S"}, {"frequency_cm-1": 274, "symmetry": "B1", "allowed_in": "Raman and infrared", "gruneisen_parameter": 1.66, "slope_cm-1_per_GPa": 5.6, "kinetic_energy_and_motion": "S 78%; stretches Cu–S"}, {"frequency_cm-1": 274, "symmetry": "A2", "allowed_in": "Raman", "gruneisen_parameter": 1.92, "slope_cm-1_per_GPa": 6.5, "kinetic_energy_and_motion": "S 76%, Mn 22%"}, {"frequency_cm-1": 285, "symmetry": "B1", "allowed_in": "Raman and infrared", "gruneisen_parameter": 1.77, "slope_cm-1_per_GPa": 6.2, "kinetic_energy_and_motion": "S 86%; stretches Cu–S"}, {"frequency_cm-1": 287, "symmetry": "A2", "allowed_in": "Raman", "gruneisen_parameter": 1.97, "slope_cm-1_per_GPa": 7.0, "kinetic_energy_and_motion": "S 85%; stretches Cu–S"}, {"frequency_cm-1": 289, "symmetry": "A1", "allowed_in": "Raman and infrared", "gruneisen_parameter": 1.38, "slope_cm-1_per_GPa": 4.9, "kinetic_energy_and_motion": "S 87%; stretches Cu–S"}, {"frequency_cm-1": 308, "symmetry": "B1", "allowed_in": "Raman and infrared", "gruneisen_parameter": 1.75, "slope_cm-1_per_GPa": 6.6, "kinetic_energy_and_motion": "S 86%; stretches Cu–S"}, {"frequency_cm-1": 309, "symmetry": "B2", "allowed_in": "Raman and infrared", "gruneisen_parameter": 1.38, "slope_cm-1_per_GPa": 5.2, "kinetic_energy_and_motion": "S 90%; stretches Cu–S"}, {"frequency_cm-1": 309, "symmetry": "B2", "allowed_in": "Raman and infrared", "gruneisen_parameter": 1.45, "slope_cm-1_per_GPa": 5.5, "kinetic_energy_and_motion": "S 82%, Mn 15%"}, {"frequency_cm-1": 309, "symmetry": "A2", "allowed_in": "Raman", "gruneisen_parameter": 1.53, "slope_cm-1_per_GPa": 5.8, "kinetic_energy_and_motion": "S 90%; stretches Cu–S"}, {"frequency_cm-1": 312, "symmetry": "A1", "allowed_in": "Raman and infrared", "gruneisen_parameter": 1.25, "slope_cm-1_per_GPa": 4.8, "kinetic_energy_and_motion": "S 75%, Mn 17%"}, {"frequency_cm-1": 318, "symmetry": "B2", "allowed_in": "Raman and infrared", "gruneisen_parameter": 1.18, "slope_cm-1_per_GPa": 4.6, "kinetic_energy_and_motion": "S 80%, Mn 16%"}, {"frequency_cm-1": 323, "symmetry": "A1", "allowed_in": "Raman and infrared", "gruneisen_parameter": 1.37, "slope_cm-1_per_GPa": 5.5, "kinetic_energy_and_motion": "S 81%"}, {"frequency_cm-1": 383, "symmetry": "A1", "allowed_in": "Raman and infrared", "gruneisen_parameter": 1.06, "slope_cm-1_per_GPa": 5.0, "kinetic_energy_and_motion": "S 100%"}, {"frequency_cm-1": 383, "symmetry": "B2", "allowed_in": "Raman and infrared", "gruneisen_parameter": 1.11, "slope_cm-1_per_GPa": 5.3, "kinetic_energy_and_motion": "S 98%"}, {"frequency_cm-1": 488, "symmetry": "B1", "allowed_in": "Raman and infrared", "gruneisen_parameter": 1.1, "slope_cm-1_per_GPa": 6.6, "kinetic_energy_and_motion": "Si 60%, S 40%; stretches Si–S"}, {"frequency_cm-1": 490, "symmetry": "A1", "allowed_in": "Raman and infrared", "gruneisen_parameter": 1.11, "slope_cm-1_per_GPa": 6.7, "kinetic_energy_and_motion": "Si 59%, S 41%; stretches Si–S"}, {"frequency_cm-1": 496, "symmetry": "A1", "allowed_in": "Raman and infrared", "gruneisen_parameter": 1.11, "slope_cm-1_per_GPa": 6.8, "kinetic_energy_and_motion": "Si 61%, S 39%; stretches Si–S"}, {"frequency_cm-1": 498, "symmetry": "A2", "allowed_in": "Raman", "gruneisen_parameter": 1.02, "slope_cm-1_per_GPa": 6.3, "kinetic_energy_and_motion": "Si 61%, S 39%; stretches Si–S"}, {"frequency_cm-1": 506, "symmetry": "B2", "allowed_in": "Raman and infrared", "gruneisen_parameter": 1.06, "slope_cm-1_per_GPa": 6.6, "kinetic_energy_and_motion": "Si 63%, S 37%; stretches Si–S"}, {"frequency_cm-1": 511, "symmetry": "B2", "allowed_in": "Raman and infrared", "gruneisen_parameter": 1.03, "slope_cm-1_per_GPa": 6.5, "kinetic_energy_and_motion": "Si 61%, S 39%; stretches Si–S"}], "bulk_modulus_GPa": 81, "percent_change_of_axes_for_1_percent_of_volume": {"a": 0.33, "b": 0.39, "c": 0.28}}, "structure": {"cell": {"a": 7.49, "b": 6.38, "c": 6.16}, "sites": [["Cu", "4b", 0.2485, 0.1764, 0], ["Mn", "2a", 0, 0.3441, 0.4913], ["Si", "2a", 0, 0.6762, 0.9909], ["S", "2a", 0, 0.3569, 0.8838], ["S", "2a", 0, 0.6904, 0.3388], ["S", "4b", 0.2312, 0.8364, 0.8696]], "relaxed_in": "r²SCAN", "starting_structure": "a calculated one from the Materials Project"}, "ground_state": {"method": "r²SCAN", "program": "dft", "energy_above_hull_meV_per_atom": 0, "magnetic_order": "antiferromagnetic"}, "notes_on_the_results": {"notes": ["A separate calculation of its harmonic spectrum, by frozen waves, found no imaginary mode at its own wavevectors.", "The remaining notes are on the crystal's structure and ground state.", "Without a U, the gap in r²SCAN of a compound with moments on an open d shell can be several times too narrow."]}, "run_times": {"this_property": ["r²SCAN relaxation in a fixed cell, 7 runs (32 atoms, 72 k-points, spin-polarised): from 56 s (1 step) to 1.8 min (4 steps) on 16 vCPUs (AMD EPYC), summing to 9.8 min.", "r²SCAN finite-difference Γ-point phonons with their ground state, 3 runs (32 atoms, 32 k-points, spin-polarised): 22 to 27 min each on 16 vCPUs (AMD EPYC), summing to 70 min.", "Together these used 21 vCPU-hours."]}}